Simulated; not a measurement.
{"formula": "CaTi4(PO4)6", "space_group": "R-3", "property": "electric field gradients and quadrupole couplings", "method": {"name": "r²SCAN", "program": "dft", "known_error": "In our tests on 74 crystals, 83 quadrupole couplings of various elements lay typically 10% from the measured ones, and within 25% four times in five, though small ones can be far off."}, "notes": ["The gradients are for atoms at rest. Vzz is the tensor's principal value of largest size. A coupling is the size of eQVzz/h, for the isotope's tabulated quadrupole moment Q (Stone, IAEA, INDC(NDS)-0833, 2021). A site's number counts its element's sites in the structure's order.", "The remaining notes are on the crystal's structure and ground state.", "In a wide-gap oxide of Ti, V, Nb, Ta, Mo or W, the gap in r²SCAN is typically 0 to 15% below the measured edge of absorption, by our tests."], "caution": "Some of these results are doubtful; see the notes after them.", "values": {"sites": {"Ca": {"Vzz_1e21_V_per_m2": -5.27, "asymmetry": 0.0, "isotope": "43Ca", "quadrupole_coupling_size_MHz": 5.2, "highest_NQR_line_MHz": 1.11}, "Ti1": {"Vzz_1e21_V_per_m2": -0.49, "asymmetry": 0.0, "Vzz_axis": "along c", "isotope": "49Ti", "quadrupole_coupling_size_MHz": 2.93, "highest_NQR_line_MHz": 0.628}, "Ti2": {"Vzz_1e21_V_per_m2": 1.14, "asymmetry": 0.0, "Vzz_axis": "along c", "isotope": "49Ti", "quadrupole_coupling_size_MHz": 6.81, "highest_NQR_line_MHz": 1.46}, "P": {"Vzz_1e21_V_per_m2": 0.99, "asymmetry": 0.8}, "O1": {"Vzz_1e21_V_per_m2": 9.46, "asymmetry": 0.1, "isotope": "17O", "quadrupole_coupling_size_MHz": 5.85, "highest_NQR_line_MHz": 1.75}, "O2": {"Vzz_1e21_V_per_m2": 9.23, "asymmetry": 0.41, "isotope": "17O", "quadrupole_coupling_size_MHz": 5.71, "highest_NQR_line_MHz": 1.66}, "O3": {"Vzz_1e21_V_per_m2": 9.34, "asymmetry": 0.17, "isotope": "17O", "quadrupole_coupling_size_MHz": 5.78, "highest_NQR_line_MHz": 1.72}, "O4": {"Vzz_1e21_V_per_m2": 9.35, "asymmetry": 0.1, "isotope": "17O", "quadrupole_coupling_size_MHz": 5.79, "highest_NQR_line_MHz": 1.73}}}, "structure": {"cell": {"a": 8.403, "c": 22.039}, "sites": [["Ca", "3a", 0, 0, 0], ["Ti", "6c", 0, 0, 0.1479], ["Ti", "6c", 0, 0, 0.3583], ["P", "18f", 0.0055, 0.2873, 0.7477], ["O", "18f", 0.0015, 0.812, 0.1929], ["O", "18f", -0.0088, 0.8171, 0.9135], ["O", "18f", 0.0665, 0.2134, 0.6949], ["O", "18f", 0.0671, 0.2164, 0.4047]], "relaxed_in": "r²SCAN", "starting_structure": "a calculated one from the Materials Project"}, "ground_state": {"method": "r²SCAN", "program": "dft", "energy_above_hull_meV_per_atom": 0, "magnetic_order": "none"}, "notes_on_the_results": {"notes": ["Where the asymmetry is near 1, Vzz's sign and axis say little."]}, "run_times": {"this_property": ["r²SCAN single point with electric field gradients (35 atoms, 98 k-points): 13 s on 16 vCPUs (Intel Xeon)."]}}